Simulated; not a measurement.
{"step": "MoI4* → MoI3* + I*", "covered_by": "Al*, 16 in the cell, or 14.3 a nm²", "face": "Mo(110)", "about": "Part of a network of reactions for the thermal atomic layer deposition of Mo on itself. The slab was cut from the crystal at rev-vdW-DF2's lattice (a = 3.149 Å), and is 6.7 Å thick, with its lowest 50% of atoms held. In rev-vdW-DF2's tests of this slab with Cl, CO and an adatom, a finer k-mesh than the energies' moved an energy of adsorption by up to 0.03 eV (1.5%), a wider cell (where the site was the same) by 0.02 eV (0.8%), and more held layers by 0.02 eV (0.9%), where the percentages are of those energies' mean size. ", "method": "Plane-wave PAW DFT in our DFT code. rev-vdW-DF2 made the structures and vibrations, from starts that learned potentials proposed, and r²SCAN+rVV10, optB88-vdW and RPBE are single points on those structures. optB88-vdW is close kin to rev-vdW-DF2, so their agreement shows little. RPBE has no dispersion, so it binds large fragments too weakly, to the slab and to each other. A star marks what is adsorbed. Energies are electronic, with no zero-point energy unless they say so. PET-MAD ran with D3 dispersion. The slab is Mo64, with its lowest 32 atoms held, in a cell of 1.12 nm² by 25 Å, with a dipole correction. Its k-mesh is 2×2 shifted for structures and 3×3 for energies, which are extrapolated from a Gaussian smearing of 0.2 eV. Each energy had a search for lower electronic states. rev-vdW-DF2's also tested for a magnet, and the other methods have spin only where it found one. In a bond or a structure the slab's atoms are marked (s) and the layer's (l), and z is from the slab's highest atom under the layer alone. Atoms count as bonded within 1.22 times the sum of their covalent radii plus 0.1 Å, and hollows of different stacking aren't told apart. Wavenumbers are with the slab held still, so by the reduced mass the stretch of a bond to one of its atoms is too low, by up to about half where that atom is much the lighter. The layer is held still too, so the stretch of a heavy atom's bond to one of its light atoms can be several times too low. The layer serves as the surface. Its atoms stay near their places in the lowest arrangement found in which all touch the slab, and none of the slab's moves by over about 1.8 Å. Each energy is taken against that layer alone. Whatever the equation names is added to the whole layer. Whether such a layer would form, or last at a process's temperature, isn't tested here. Each reactant and product is at its lowest found, in a cell of its own with the whole layer.", "the_layer_alone_in_rev-vdW-DF2": {"copies_by_their_bonds": {"Al to 3 Mo": 16}, "contacts_of_bonding_length_between_copies": {"Al–Al": 48}}, "search": "The learned potential PET-MAD began 18 scans and 40 guesses with the bonds half made, and refined the lowest. DFT tried 3 of its lowest paths, and a lower one may exist. Moves between sites are taken to be faster than the step.", "known_errors": ["Against 15 barriers of small molecules on Ru, Rh, Ir and NiAl, derived from measurements (three are those of functionals that match molecular beams, one of them RPBE), the mean absolute error was 0.41 eV (46% of the mean size) in rev-vdW-DF2, 0.50 (55%) in r²SCAN+rVV10, 0.35 (39%) in optB88-vdW and 0.16 (18%) in RPBE. On average rev-vdW-DF2 put the 7 from the gas 0.56 eV (77%) too low, the 5 splittings on the surface 0.29 eV (31%) too low and the 3 recombinations 0.28 eV (22%) too high. In rev-vdW-DF2, 29 differences between them of over 0.2 eV (0.87 on average) were 58% off, and 86% had the right sign. So rev-vdW-DF2 missed our pass mark (0.2 eV and 25%, with differences under 50% off and 85% right in sign). RPBE met it. Trends between faces are barely tested. No measured case had a halogen, a precursor or a large ligand, or was on Mo or a silicide.", "In all 26 whole reactions that were checked against tabulated enthalpies (of metal halides, carbonyls and RuO₄), all four methods put the way from the gaseous precursor to the film too far uphill, by a mean 1.6 to 1.9 eV a molecule (47% to 57% of the mean size). Their spread doesn't show this error, and how it's shared among the steps is unknown.", "That check is of clean faces. Among spectators only two values were checked, water's binding among O on Ru and CO's barrier to burning among O on Rh (with 0.44 of a layer, against the measured 0.5), and the mean absolute error was 0.18 eV (20% of the mean size) in rev-vdW-DF2, 0.33 (37%) in r²SCAN+rVV10, 0.18 (21%) in optB88-vdW and 0.27 (30%) in RPBE. These are too few for a pass.", "A lower arrangement may exist. A fragment that is no step's reactant has seldom had such a start.", "Of 161 random states and tops on covered faces, a search twice as long from another seed found one lower by over 0.1 eV for 29 (18%), by 1.12 eV at most, and only a higher one for 25. It found one for 1 of the 2 that had none.", "In 14 random cases with no spin in the narrower cells, VASP's r²SCAN+rVV10 gave the saddles' heights over their two ends within 0.008 eV of this program's on average (1.0% of their mean size), and 0.04 eV at worst."], "outcome": "The top is a saddle that was converged on DFT's forces, with a negative curvature along its mode. DFT relaxations from its two sides gave the structures before and after it. Those could stop at 0.05 eV/Å, so either may be a shelf and no true minimum.", "top_above_the_reactants_eV": {"covered": {"rev-vdW-DF2": 0.29, "r²SCAN+rVV10": 0.18, "optB88-vdW": 0.25, "RPBE": 0.25, "range": "0.11 eV, 45% of their mean size (0.11 eV without RPBE)"}}, "top_above_the_free_molecule_eV": {"covered": {"rev-vdW-DF2": -4.23, "r²SCAN+rVV10": -4.39, "optB88-vdW": -4.1, "RPBE": -2.39, "range": "2.00 eV, 53% of their mean size (0.29 eV without RPBE)", "signs": "agree"}}, "rates": {"about": "By transition-state theory, at kT/h over the highest in free energy of the top and the two sides, with no tunnelling, diffusion or count of equivalent paths. Where two fragments meet, a constant is per site, and is to be multiplied by both coverages. The adsorbate's atoms vibrate harmonically on a rigid slab, with imaginary modes and those under 50 cm⁻¹ raised to that, which understates the entropy of what is loosely bound. They leave out the layer's own vibrations and the entropy of its arrangements. The products apart have no energy here, so no rise to them is counted.", "°C": [200, 300, 400], "forward": {"rev-vdW-DF2_zero_point_change_to_the_top_eV": -0.01, "rev-vdW-DF2_prefactor_over_the_top_at_300_°C_per_s": "3.3e+12", "log10_rate_constant_per_s": {"rev-vdW-DF2": [9.5, 10.0, 10.4], "r²SCAN+rVV10": [10.7, 11.0, 11.3], "optB88-vdW": [10.0, 10.4, 10.7], "RPBE": [10.0, 10.4, 10.8], "range": [1.2, 1.0, 0.9], "range_without_RPBE": [1.2, 1.0, 0.9]}}, "from_the_gas": {"about": "Of an ideal gas that is trapped at every collision, and then either leaves or takes this step, on 15 sites a nm².", "collisions_per_site_and_s_at_10_Pa": [3300.0, 3000.0, 2800.0], "log10_chance_per_collision": {"rev-vdW-DF2": [0.0, 0.0, 0.0], "r²SCAN+rVV10": [0.0, 0.0, 0.0], "optB88-vdW": [0.0, 0.0, 0.0], "RPBE": [0.0, 0.0, 0.0], "range": [0.0, 0.0, 0.0], "range_without_RPBE": [0.0, 0.0, 0.0]}}}, "in_rev-vdW-DF2": {"apart": {"MoI4*": "Mo to 4 Al; I to 1 Al (×4)"}, "along_the_path": {"before": {"eV_against_the_top_on_the_structures_mesh": -0.29, "parting_Mo1–I5_Å": 2.84, "bonded": "Mo to 4 Al; I to 1 Al (×4)"}, "top": {"eV_against_the_top_on_the_structures_mesh": 0.0, "parting_Mo1–I5_Å": 3.73, "bonded": "Mo to 4 Al; I to 1 Al (×3); I to 2 Al"}, "after": {"eV_against_the_top_on_the_structures_mesh": -0.05, "parting_Mo1–I5_Å": 4.36, "bonded": "Mo to 4 Al; I to 1 Al (×3); I to 2 Al"}}, "at_the_top": {"bonds_to_the_slab_Å": {"Mo1–Al(l)": [2.57, 2.61, 2.71, 2.75], "I2–Al(l)": [2.94], "I3–Al(l)": [2.94], "I4–Al(l)": [2.95, 3.21], "I5–Al(l)": [2.68]}, "own_bonds_Å": {"Mo1–I2": 2.83, "Mo1–I3": 2.9, "Mo1–I4": 2.81}, "bader_charge_e": -2.95, "bader_charges_e": {"Mo1": -0.85, "I2": -0.49, "I3": -0.49, "I4": -0.5, "I5": -0.62}, "work_function_eV": {"the_layer_alone": 4.59, "with_it": 4.6}, "moment_of_the_cell_μB": 0.64, "wavenumbers_cm-1": "41i 23 26 38 45 48 62 72 80 82 100 105 148 175 191", "structure_Å": "Mo1 0.00 0.00 4.08; I2 -0.22 2.70 4.87; I3 2.77 0.40 4.84; I4 0.06 -2.71 4.83; I5 -3.59 -0.76 4.77; Al(l) 1.59 -1.22 2.19; Al(l) -1.03 -1.38 2.12; Al(l) 0.97 1.30 2.09; Al(l) -1.69 1.15 2.30; Al(l) 0.03 3.91 2.20; Al(l) 3.77 1.24 2.21; Al(l) -0.03 -4.02 2.19; Al(l) -3.77 -1.44 2.19"}}, "run_times": ["a search for a fragment's layers with the learned potential PET-MAD (82 atoms): 610 s on 16 vCPUs (AMD EPYC).", "anneals by molecular dynamics, and relaxations with a learned potential, and not DFT (80 atoms): 119 s on one shared H100.", "relaxations with a learned potential, and not DFT (80 atoms): 1 s on one shared H100.", "rev-vdW-DF2 relaxation of a slab in our DFT code, 3 runs (80 atoms): 33 to 60 s each on 16 vCPUs (AMD EPYC).", "rev-vdW-DF2 single point on a slab in our DFT code, with a search for lower electronic states, 4 runs (80 to 85 atoms): 21 to 314 s each on 16 vCPUs (AMD EPYC).", "a search for a fragment's poses with the learned potential PET-MAD (85 atoms): 834 s on 16 vCPUs (AMD EPYC).", "a search for a step's saddles with the learned potential PET-MAD (85 atoms): 358 s on 16 vCPUs (AMD EPYC).", "rev-vdW-DF2 search for a saddle and its ends in our DFT code, with the learned potential PET-MAD choosing the steps (85 atoms): 3,453 s on 16 vCPUs (AMD EPYC).", "r²SCAN+rVV10 single point on a slab in our DFT code, with a search for lower electronic states, 2 runs (80 to 85 atoms): 193 to 553 s each on 16 vCPUs (AMD EPYC, Intel Xeon).", "optB88-vdW single point on a slab in our DFT code, with a search for lower electronic states, 2 runs (80 to 85 atoms): 53 to 378 s each on 16 vCPUs (AMD EPYC, Intel Xeon).", "RPBE single point on a slab in our DFT code, with a search for lower electronic states, 2 runs (80 to 85 atoms): 50 to 301 s each on 16 vCPUs (AMD EPYC).", "rev-vdW-DF2 force constants of an adsorbate by finite differences in our DFT code (85 atoms): 960 s on 16 vCPUs (AMD EPYC)."]}